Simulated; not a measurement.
{"material": "amorphous Sn₇₁Ga₂₁In₈ oxide", "family": "amorphous oxide semiconductors", "design": {"base": "Sn", "second": "Ga", "second_percent": 21, "third": "In", "third_percent": 8, "fourth": null, "fourth_percent": 0}, "nominal_atomic_percent": {"Ga": 7.36, "In": 2.8, "O": 64.97, "Sn": 24.87}, "method": "One cell of this glass, which learned potentials quenched from the melt and DFT then relaxed. One cell's values scatter about the glass's. Springs kept the hot anions from pairing. So fast a quench leaves more disorder than a real glass has, and the composition may really crystallise or unmix. VASP then calculated the cells in r²SCAN+rVV10 at one k-point, without spin. A learned potential proposes how the ions follow a strain or a field, and directions in which it slides are pinned. That can leave one cell's modulus a fifth too high. The moduli are Voigt's averages, an upper bound. Neighbours are counted within 1.32 times the cation's usual distance to its three nearest anions, and their means are over the cations. The mean bond length averages each kind of bond's median. The formation energy is from the elements' crystals and molecules, with no correction. The electrons' responses are plain r²SCAN's. The spectrum is of independent electrons on a finer mesh, with the empty bands raised by HSE06's shift. Tauc's line is fitted where α is 30,000 to 200,000 per cm, and no gap is given where it ends well below the cells' lowest transitions. The index is at 633 nm, from ε∞ in a finite field, with that spectrum's dispersion.", "check_against_measurements": {"summary": "Against measurements on dense films and bulk glasses of oxides and oxynitrides, this method's mean error, and its root-mean-square error in a change, were: density 1% low and 5% (45 cases); Young's modulus 18% low and 21% (29 cases); index 1% high and 3% (34 cases); dielectric constant κ 3% low and 37% (76 cases); Tauc gap 13% low and 23% (31 cases, and 1 with no value). Over amorphous materials of all sorts, they were 1% high and 2% for 50 bond lengths, and 1% high and 13% for 53 coordination numbers. No formation energy or thermal conductivity was compared.", "properties": {"density": {"bar": "met", "least_change_taken_as_resolved": "12%"}, "Young's modulus": {"bar": "missed, with an error in a change of 21% (23% among films), against a bar of 11% and 64% for predicting no change", "least_change_taken_as_resolved": "26%"}, "refractive index": {"bar": "missed, with an error in a change of 4.1% among films, against a bar of 3.5% and 19% for predicting no change", "least_change_taken_as_resolved": "7%"}, "dielectric constant κ": {"bar": "missed, with an error in a change of 37% (45% among films), against a bar of 15% and 90% for predicting no change", "least_change_taken_as_resolved": "57%"}, "mean bond length": {"bar": "missed, with an error in a change of 2.7% among films, against a bar of 2% and 22% for predicting no change", "least_change_taken_as_resolved": "4%"}, "mean coordination number": {"bar": "missed, with an error in a change of 13% (15% among films), against a bar of 10% and 69% for predicting no change", "least_change_taken_as_resolved": "17%"}}}, "atoms_in_the_cell": {"Ga": 7, "In": 3, "O": 65, "Sn": 25}, "density_g_per_cm3": 6.59, "youngs_modulus_gpa": 127.274, "mean_coordination": 5.914, "mean_bond_length_angstrom": 2.057, "formation_energy_ev_per_atom": -1.809, "bulk_modulus_gpa": 133.15, "shear_modulus_gpa": 47.466, "failures": [], "structure_from_the_learned_potential": {"cubic_cell_side_angstrom": 10.698, "positions_angstrom": {"Ga": [[0.319, 4.319, 9.704], [0.382, 9.977, 6.495], [7.179, 1.901, 3.362], [3.091, 0.032, 7.757], [2.375, 9.806, 4.343], [0.659, 1.878, 0.586], [6.15, 7.296, 4.708]], "In": [[3.424, 7.471, 1.864], [3.463, 4.96, 10.073], [5.105, 2.344, 9.224]], "O": [[8.612, 10.067, 9.288], [7.469, 2.902, 1.764], [9.763, 1.582, 6.209], [9.834, 6.265, 5.163], [5.217, 2.079, 3.447], [8.794, 4.279, 6.604], [1.5, 5.637, 10.296], [6.85, 8.343, 9.218], [2.056, 9.077, 6.153], [0.801, 2.131, 2.463], [6.591, 8.497, 6.148], [1.028, 2.541, 9.519], [9.689, 5.565, 9.229], [9.467, 9.291, 6.275], [8.913, 0.928, 3.405], [6.792, 1.348, 10.055], [4.651, 7.006, 3.595], [7.536, 2.887, 4.89], [6.328, 3.124, 7.597], [7.42, 6.588, 0.584], [7.443, 4.279, 10.209], [4.301, 9.267, 7.678], [10.348, 7.831, 0.309], [1.337, 0.527, 7.493], [0.649, 10.597, 4.699], [2.263, 5.823, 2.629], [7.876, 5.476, 2.823], [6.626, 0.131, 4.402], [1.914, 8.357, 3.332], [3.182, 6.939, 8.619], [10.463, 5.977, 2.38], [9.618, 1.025, 0.452], [5.057, 9.547, 10.435], [0.684, 4.323, 7.742], [8.513, 7.063, 7.672], [1.928, 6.142, 5.185], [3.548, 0.861, 9.33], [2.625, 8.405, 10.693], [3.796, 9.478, 2.034], [6.651, 0.027, 1.94], [4.316, 3.948, 5.506], [3.012, 0.784, 3.788], [0.572, 9.27, 8.935], [2.755, 3.553, 3.566], [10.153, 3.731, 3.915], [7.201, 8.044, 3.315], [10.226, 3.632, 0.617], [5.895, 6.056, 8.546], [4.98, 3.649, 0.255], [4.994, 4.64, 2.6], [3.993, 3.965, 8.339], [6.7, 5.628, 5.418], [0.834, 7.042, 7.6], [7.071, 0.308, 7.193], [8.475, 9.258, 1.153], [4.151, 1.051, 6.526], [4.586, 6.552, 0.263], [9.144, 2.415, 8.608], [4.135, 1.156, 1.263], [9.778, 8.415, 3.223], [4.383, 6.452, 6.119], [2.308, 3.559, 0.915], [1.26, 0.096, 0.545], [4.351, 9.518, 4.646], [1.413, 2.505, 5.675]], "Sn": [[3.207, 10.36, 0.291], [10.193, 9.834, 10.558], [7.982, 2.282, 6.891], [0.555, 7.059, 3.889], [5.381, 4.844, 6.989], [4.891, 0.079, 3.021], [3.97, 2.994, 1.957], [3.648, 5.382, 4.17], [2.664, 7.263, 6.707], [3.308, 2.266, 5.097], [6.983, 10.097, 10.642], [5.534, 10.209, 6.109], [0.843, 4.207, 2.317], [1.156, 7.483, 9.616], [8.142, 9.793, 3.247], [10.63, 1.735, 4.273], [6.582, 4.747, 1.364], [8.413, 2.531, 10.575], [10.051, 5.771, 7.15], [4.854, 7.848, 9.317], [8.852, 7.186, 1.871], [7.76, 6.167, 9.33], [8.438, 4.731, 4.633], [8.04, 9.059, 7.573], [0.439, 2.343, 7.565]]}}, "structure_relaxed_by_dft": {"cubic_cell_side_angstrom": 10.684, "positions_angstrom": {"Ga": [[0.326, 4.319, 9.69], [0.369, 9.96, 6.503], [7.171, 1.896, 3.343], [3.077, 0.018, 7.744], [2.367, 9.786, 4.341], [0.678, 1.876, 0.581], [6.12, 7.29, 4.712]], "In": [[3.416, 7.452, 1.851], [3.464, 4.955, 10.053], [5.098, 2.336, 9.203]], "O": [[8.603, 10.049, 9.28], [7.451, 2.914, 1.755], [9.753, 1.581, 6.199], [9.821, 6.255, 5.152], [5.201, 2.073, 3.454], [8.766, 4.28, 6.607], [1.507, 5.635, 10.294], [6.851, 8.32, 9.217], [2.062, 9.071, 6.167], [0.804, 2.121, 2.463], [6.581, 8.485, 6.153], [1.043, 2.539, 9.498], [9.686, 5.579, 9.228], [9.429, 9.296, 6.24], [8.91, 0.928, 3.391], [6.785, 1.351, 10.05], [4.636, 6.993, 3.579], [7.531, 2.877, 4.882], [6.314, 3.109, 7.579], [7.411, 6.593, 0.58], [7.428, 4.285, 10.183], [4.306, 9.247, 7.679], [10.326, 7.825, 0.308], [1.322, 0.532, 7.502], [0.644, 10.579, 4.699], [2.25, 5.807, 2.611], [7.858, 5.478, 2.815], [6.622, 0.128, 4.417], [1.898, 8.347, 3.311], [3.187, 6.915, 8.607], [10.445, 5.975, 2.363], [9.612, 1.03, 0.443], [5.062, 9.531, 10.425], [0.685, 4.326, 7.717], [8.506, 7.059, 7.655], [1.932, 6.137, 5.17], [3.552, 0.852, 9.317], [2.631, 8.388, 10.657], [3.799, 9.455, 2.03], [6.645, 0.043, 1.956], [4.304, 3.948, 5.503], [3.01, 0.774, 3.786], [0.553, 9.257, 8.909], [2.745, 3.541, 3.557], [10.137, 3.729, 3.912], [7.175, 8.042, 3.313], [10.207, 3.635, 0.62], [5.893, 6.044, 8.527], [4.972, 3.643, 0.248], [4.991, 4.624, 2.603], [3.981, 3.961, 8.314], [6.688, 5.615, 5.411], [0.836, 7.029, 7.584], [7.063, 0.312, 7.197], [8.463, 9.254, 1.169], [4.143, 1.045, 6.519], [4.605, 6.535, 0.267], [9.135, 2.417, 8.599], [4.136, 1.15, 1.262], [9.761, 8.403, 3.24], [4.39, 6.459, 6.109], [2.297, 3.542, 0.907], [1.266, 0.081, 0.547], [4.349, 9.49, 4.648], [1.422, 2.499, 5.674]], "Sn": [[3.213, 10.343, 0.291], [10.181, 9.826, 10.548], [7.973, 2.274, 6.882], [0.548, 7.048, 3.881], [5.378, 4.835, 6.974], [4.884, 0.071, 3.026], [3.963, 2.984, 1.946], [3.642, 5.366, 4.15], [2.665, 7.243, 6.699], [3.313, 2.263, 5.085], [6.98, 10.096, 10.645], [5.528, 10.196, 6.112], [0.83, 4.2, 2.306], [1.14, 7.47, 9.602], [8.139, 9.778, 3.282], [10.617, 1.732, 4.265], [6.562, 4.758, 1.352], [8.405, 2.541, 10.565], [10.033, 5.764, 7.136], [4.854, 7.833, 9.305], [8.831, 7.187, 1.876], [7.753, 6.167, 9.316], [8.418, 4.725, 4.623], [8.026, 9.047, 7.566], [0.441, 2.349, 7.551]]}}, "run_times": ["melt and quench on the learned potential PET-MAD-S 1.6, 6 runs (97 to 100 atoms): 8,906 to 14,450 s each on 4 vCPUs (AMD EPYC).", "r²SCAN+rVV10 relaxation in VASP, 6 runs (97 to 100 atoms): 736 to 1,431 s each on 16 vCPUs (AMD EPYC, Intel Xeon).", "r²SCAN response to a field in VASP, 4 runs (97 to 100 atoms): 1,212 to 2,958 s each on 16 vCPUs (AMD EPYC, Intel Xeon).", "r²SCAN+rVV10 force constants in VASP, 4 runs (97 to 100 atoms): 1,275 to 1,838 s each on 16 vCPUs (AMD EPYC, Intel Xeon).", "r²SCAN+rVV10 elastic constants in VASP, 6 runs (97 to 100 atoms): 2,027 to 4,407 s each on 16 vCPUs (AMD EPYC, Intel Xeon).", "HSE06 levels in VASP, 4 runs (97 to 100 atoms): 248 to 349 s each on 16 vCPUs (AMD EPYC, Intel Xeon).", "r²SCAN optical spectrum in VASP, 4 runs (97 to 100 atoms): 1,584 to 2,458 s each on 16 vCPUs (AMD EPYC, Intel Xeon)."]}